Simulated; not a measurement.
{"formula": "RuSi", "space_group": "Immm", "property": "relaxed structure and formation energy", "method": {"name": "r²SCAN", "program": "dft", "known_error": "On alloys and other crystals with few anions or none in our tests, it missed measured formation enthalpies by 0.05 eV per atom and volumes by 1.5% on average. Its competing phases and elements may have used one too. Put on one zero, their energies agreed within 0.13 meV per atom in nine of ten, but about one magnetic run in fifty ended in another state."}, "notes": ["A learned potential took the relaxation's first steps, and DFT finished it. No distortion of lower symmetry was looked for, except any that an order of spins or orbitals brings, so the crystal may be unstable against one.", "The hull is built from a list of measured and predicted phases of these elements, in the same method. Most of those were relaxed by a learned potential and then loosely by DFT, which in a few left the potential's cell as it was.", "In our tests the cohesive energies of 22 transition metals missed by 0.4 eV per atom on average, and a compound carries its elements' errors in proportion.", "The states at the Fermi level are averaged over about 0.1 eV.", "The formation energy is relative to hcp Ru and diamond Si."], "structure": {"cell": {"a": 2.939, "b": 4.988, "c": 7.247}, "sites": [["Ru", "4i", 0, 0, 0.2909], ["Si", "4g", 0, 0.2436, 0]], "relaxed_in": "r²SCAN", "before_relaxation": {"source": "a calculated one from the Alexandria database", "space_group": "Immm", "cell": {"a": 2.955, "b": 5.029, "c": 7.296}, "sites": [["Ru", "4i", 0, 0, 0.2903], ["Si", "4g", 0, 0.2428, 0]]}}, "values": {"formation_energy_eV_per_atom": -0.615, "energy_above_hull_meV_per_atom": 45, "cohesive_energy_eV_per_atom": 6.1, "band_gap_eV": 0.0, "states_at_fermi_level_per_eV_per_atom": 0.38, "unenhanced_sommerfeld_coefficient_mJ_per_K2_per_mol_of_atoms": 0.89, "density_g_per_cm3": 8.07, "volume_Å3_per_atom": 13.28, "magnetic_order": "none", "dimensions_of_bonding": 3, "is_polar": false, "nearest_neighbours_Å": {"Ru–Si": 2.43, "Si–Si": 2.43}, "neighbours": {"Ru": "6 Si (2 at 2.43 and 4 at 2.47 Å) and 7 Ru (2 at 2.94, 4 at 2.95 and 1 at 3.03 Å)", "Si": "2 Si at 2.43 and 2.56 Å and 6 Ru (2 at 2.43 and 4 at 2.47 Å)"}, "lowest_mixture_of_other_formulas": [{"formula": "Ru4Si3", "space_group": "Pnma", "share_of_atoms": 0.583, "formation_energy_eV_per_atom": -0.555, "structure_is_from": "the Materials Project"}, {"formula": "Ru2Si3", "space_group": "Pbcn", "share_of_atoms": 0.417, "formation_energy_eV_per_atom": -0.623, "structure_is_from": "the Materials Project"}], "energy_above_that_mixture_meV_per_atom": -32}, "measured": ["Measured on RuSi (P213): band gap 0.31 eV (activated resistivity).", "Measured on RuSi (P213): band gap 0.26 eV (electrical transport).", "Measured on RuSi (cubic): density 8.3 g/cm³ (from unit cell size, the other of two cubic modifications, X-ray powder diffraction).", "Measured on RuSi (cubic): density 8.246 g/cm³.", "Measured on RuSi (phase not stated): formation enthalpy -15.9 kcal/mol (298 K).", "Measured on RuSi (phase not stated): formation enthalpy -67 kJ/mol (298 K).", "Measured on RuSi (phase not stated): formation enthalpy -0.43581 eV/atom."], "notes_on_the_results": {"notes": ["The crystal lies 45 meV per atom above another structure of this formula, one from the Materials Project in space group P2_13. That structure has a formation energy of −0.660 eV per atom and 13.0 Å³ per atom, and is listed with 8 atoms in its primitive cell. On its own mesh of k-points, that structure's gap is 0.3 eV in r²SCAN (a full calculation, which looks between those k-points, may find it up to 1 eV narrower, or closed). The Materials Project or the COD lists a sample in that space group.", "No lower state came from starting with parallel spins."]}, "run_times": {"relaxation_and_ground_state": ["The learned potential PET-MAD, first guess at the structure, which DFT may not use (4 atoms): 15 s on 4 vCPUs (Intel Xeon).", "r²SCAN single point, 4 runs (4 atoms): from 6 s (576 k-points, light settings) to 8 s (576 k-points, spin-polarised, light settings) on 4 vCPUs (AMD EPYC), summing to 30 s.", "r²SCAN relaxation (4 atoms, 720 k-points, 6 steps): 10 s on 4 vCPUs (AMD EPYC).", "r²SCAN relaxation (4 atoms, 4,320 k-points, 5 steps): 13 s on 16 vCPUs (Intel Xeon).", "r²SCAN single point with band energies (4 atoms, 864 k-points, bands at 645 k-points): 10 s on 4 vCPUs (AMD EPYC).", "Together these used 7.8 vCPU-minutes."]}}